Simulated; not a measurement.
{"formula": "CoSiO3", "space_group": "Pbca", "property": "phonon spectrum", "method": {"name": "harmonic phonons by finite displacements in r²SCAN+U", "program": "The DFT code for the forces and phonopy 4.13 for the interpolation, with our own scripts for the force constants and sums", "known_error": "In our tests of r²SCAN on magnetic insulators, mostly with a U, the highest optical frequency at Γ, without any longitudinal shift, was typically 1% from the measured one and at worst 35% (17 crystals), and the entropy, which lacks the spins' part, up to 22% too low (4)."}, "notes": ["The force constants are from frozen waves at 8 distinct wavevectors, on a superlattice that is at least 10 Å across.", "The LO–TO splitting is from Born charges and ε∞ found by perturbation theory with PBEsol+U, on the crystal as relaxed in PBEsol+U, with a U of 3.32 eV on Co, so the longitudinal modes and the highest frequency are less sure than the rest.", "The optical frequencies at Γ are without the shift of the longitudinal modes.", "The sums over the modes are given whether or not the crystal survives to each temperature, and leave out anharmonicity, thermal expansion and the spins' part.", "An instability between the calculated wavevectors could be missed, as could a weak one to a uniform strain.", "The Debye temperature is that of a Debye spectrum with the same mean frequency, and can lie far from the usual one, which rests on the sound waves.", "The dispersion's lines are in the reciprocal axes of the conventional cell, and run from Γ up to the wave that doubles the primitive cell. A point with * is interpolated, which is least sure for the lowest branches, and can make a real mode imaginary. At ζ = 0 the longitudinal modes have their shift for that direction. Only the lowest and the highest modes are listed, and … stands for the rest.", "Wavevectors q are in the reciprocal axes of the conventional cell.", "The remaining notes are on the crystal's structure and ground state.", "The measured crystal that matches it was made under high pressure, and may be only metastable at normal pressure.", "In our tests on oxides, the gap in r²SCAN with a U missed measured ones by 0.5 eV on average, and was about as often too wide as too narrow.", "r²SCAN+U can choose the wrong magnetic order, or give one to a crystal that really has none."], "values": {"has_imaginary_modes": false, "highest_frequency_cm-1": 1112, "optical_frequencies_at_gamma_cm-1": [61, 63, 66, 71, 86, 86, 111, 111, 111, 113, 117, 121, 122, 123, 125, 126, 134, 135, 138, 138, 141, 143, 145, 145, 148, 148, 151, 151, 152, 152, 154, 155, 158, 158, 161, 167, 172, 172, 173, 174, 175, 175, 176, 179, 181, 183, 190, 195, 198, 201, 205, 208, 208, 211, 213, 218, 220, 227, 231, 233, 237, 237, 239, 241, 246, 247, 247, 252, 256, 258, 260, 260, 267, 271, 272, 273, 274, 278, 280, 285, 287, 291, 294, 296, 297, 300, 302, 303, 304, 304, 308, 310, 314, 317, 325, 327, 329, 331, 332, 336, 343, 355, 356, 356, 356, 357, 358, 359, 363, 369, 369, 372, 373, 375, 380, 382, 384, 394, 395, 396, 400, 401, 405, 406, 409, 409, 416, 417, 418, 419, 422, 432, 433, 443, 446, 446, 450, 452, 461, 462, 462, 462, 464, 469, 475, 483, 488, 490, 490, 495, 499, 500, 504, 507, 508, 510, 510, 511, 514, 520, 524, 525, 525, 526, 531, 538, 538, 541, 544, 545, 548, 568, 570, 622, 631, 633, 638, 661, 662, 662, 663, 724, 725, 731, 735, 737, 740, 753, 753, 863, 865, 865, 870, 884, 885, 887, 892, 892, 893, 893, 894, 910, 913, 926, 932, 932, 944, 945, 946, 946, 946, 953, 955, 971, 973, 973, 978, 980, 987, 987, 989, 991, 993, 998, 1005, 1006, 1006, 1008, 1019, 1026, 1034, 1034, 1058, 1059, 1095, 1108, 1110], "highest_longitudinal_frequency_at_gamma_cm-1": 1112, "frequencies_at_zone_boundary_cm-1": {"q = (0, 1/2, 0)": [34, 34, 35, 35, 63, 63, 81, 81, 90, 90, 112, 112, 112, 112, 118, 118, 127, 127, 133, 133, 140, 140, 141, 141, 142, 142, 145, 145, 149, 149, 150, 150, 154, 154, 158, 158, 161, 161, 170, 170, 173, 173, 174, 174, 177, 177, 183, 183, 190, 190, 194, 194, 200, 200, 210, 210, 213, 213, 216, 216, 229, 229, 236, 236, 239, 239, 243, 243, 247, 247, 254, 254, 264, 264, 264, 264, 274, 274, 277, 277, 278, 278, 288, 288, 291, 291, 300, 300, 301, 301, 306, 306, 308, 308, 313, 313, 324, 324, 326, 326, 331, 331, 343, 343, 355, 355, 356, 356, 364, 364, 364, 364, 368, 368, 371, 371, 372, 372, 386, 386, 395, 395, 399, 399, 403, 403, 407, 407, 414, 414, 418, 418, 421, 421, 433, 433, 444, 444, 448, 448, 456, 456, 463, 463, 463, 463, 472, 472, 486, 486, 490, 490, 497, 497, 503, 503, 507, 507, 510, 510, 512, 512, 523, 523, 524, 524, 528, 528, 538, 538, 543, 543, 546, 546, 569, 569, 632, 632, 639, 639, 662, 662, 663, 663, 724, 724, 732, 732, 739, 739, 753, 753, 864, 864, 867, 867, 885, 885, 890, 890, 892, 892, 893, 893, 916, 916, 932, 932, 945, 945, 946, 946, 949, 949, 959, 959, 973, 973, 974, 974, 989, 989, 989, 989, 993, 993, 1000, 1000, 1006, 1006, 1023, 1023, 1034, 1034, 1059, 1059, 1092, 1092, 1110, 1110], "q = (0, 0, 1/2)": [64, 64, 69, 69, 81, 81, 91, 91, 95, 95, 105, 105, 113, 113, 116, 116, 121, 121, 131, 131, 132, 132, 134, 134, 140, 140, 148, 148, 149, 149, 152, 152, 155, 155, 161, 161, 162, 162, 164, 164, 172, 172, 173, 173, 179, 179, 183, 183, 194, 194, 197, 197, 197, 197, 198, 198, 205, 205, 213, 213, 226, 226, 235, 235, 246, 246, 248, 248, 258, 258, 260, 260, 260, 260, 263, 263, 270, 270, 276, 276, 278, 278, 286, 286, 291, 291, 296, 296, 299, 299, 305, 305, 308, 308, 318, 318, 321, 321, 322, 322, 329, 329, 335, 335, 351, 351, 354, 354, 361, 361, 363, 363, 368, 368, 374, 374, 381, 381, 384, 384, 387, 387, 392, 392, 398, 398, 400, 400, 416, 416, 420, 420, 427, 427, 431, 431, 453, 453, 454, 454, 462, 462, 463, 463, 474, 474, 475, 475, 484, 484, 488, 488, 503, 503, 504, 504, 509, 509, 514, 514, 518, 518, 519, 519, 529, 529, 530, 530, 540, 540, 542, 542, 559, 559, 563, 563, 626, 626, 629, 629, 661, 661, 661, 661, 730, 730, 730, 730, 748, 748, 749, 749, 868, 868, 871, 871, 885, 885, 892, 892, 893, 893, 894, 894, 911, 911, 933, 933, 941, 941, 942, 942, 950, 950, 951, 951, 972, 972, 976, 976, 981, 981, 986, 986, 990, 990, 998, 998, 1008, 1008, 1017, 1017, 1038, 1038, 1043, 1043, 1105, 1105, 1110, 1110], "q = (0, 1/2, 1/2)": [68, 68, 68, 68, 81, 81, 81, 81, 104, 104, 104, 104, 117, 117, 117, 117, 124, 124, 124, 124, 134, 134, 134, 134, 142, 142, 142, 142, 150, 150, 150, 150, 157, 157, 157, 157, 164, 164, 164, 164, 173, 173, 173, 173, 180, 180, 180, 180, 197, 197, 197, 197, 198, 198, 198, 198, 209, 209, 209, 209, 230, 230, 230, 230, 246, 246, 246, 246, 257, 257, 257, 257, 266, 266, 266, 266, 271, 271, 271, 271, 283, 283, 283, 283, 293, 293, 293, 293, 298, 298, 298, 298, 314, 314, 314, 314, 324, 324, 324, 324, 328, 328, 328, 328, 357, 357, 357, 357, 360, 360, 360, 360, 369, 369, 369, 369, 383, 383, 383, 383, 390, 390, 390, 390, 400, 400, 400, 400, 418, 418, 418, 418, 429, 429, 429, 429, 453, 453, 453, 453, 463, 463, 463, 463, 474, 474, 474, 474, 486, 486, 486, 486, 504, 504, 504, 504, 512, 512, 512, 512, 518, 518, 518, 518, 529, 529, 529, 529, 541, 541, 541, 541, 561, 561, 561, 561, 628, 628, 628, 628, 661, 661, 661, 661, 730, 730, 730, 730, 748, 748, 748, 748, 869, 869, 869, 869, 887, 887, 887, 887, 893, 893, 893, 893, 925, 925, 925, 925, 941, 941, 941, 941, 950, 950, 950, 950, 974, 974, 974, 974, 982, 982, 982, 982, 996, 996, 996, 996, 1012, 1012, 1012, 1012, 1041, 1041, 1041, 1041, 1107, 1107, 1107, 1107], "q = (1/2, 0, 0)": [95, 95, 102, 102, 104, 104, 105, 105, 120, 120, 122, 122, 122, 122, 130, 130, 136, 136, 141, 141, 143, 143, 145, 145, 150, 150, 152, 152, 154, 154, 163, 163, 167, 167, 171, 171, 182, 182, 185, 185, 188, 188, 189, 189, 196, 196, 199, 199, 206, 206, 212, 212, 214, 214, 220, 220, 221, 221, 225, 225, 232, 232, 243, 243, 247, 247, 253, 253, 256, 256, 258, 258, 269, 269, 274, 274, 277, 277, 277, 277, 284, 284, 290, 290, 294, 294, 296, 296, 299, 299, 308, 308, 309, 309, 314, 314, 318, 318, 319, 319, 322, 322, 323, 323, 327, 327, 328, 328, 333, 333, 344, 344, 372, 372, 373, 373, 374, 374, 384, 384, 391, 391, 397, 397, 402, 402, 405, 405, 423, 423, 426, 426, 430, 430, 433, 433, 437, 437, 441, 441, 443, 443, 452, 452, 463, 463, 471, 471, 477, 477, 483, 483, 486, 486, 498, 498, 499, 499, 512, 512, 529, 529, 530, 530, 538, 538, 541, 541, 544, 544, 554, 554, 559, 559, 572, 572, 655, 655, 661, 661, 666, 666, 676, 676, 693, 693, 696, 696, 702, 702, 705, 705, 876, 876, 881, 881, 883, 883, 887, 887, 913, 913, 915, 915, 922, 922, 931, 931, 948, 948, 949, 949, 958, 958, 962, 962, 979, 979, 986, 986, 988, 988, 995, 995, 999, 999, 1009, 1009, 1015, 1015, 1029, 1029, 1042, 1042, 1046, 1046, 1051, 1051, 1055, 1055], "q = (1/2, 1/2, 0)": [98, 98, 98, 98, 105, 105, 105, 105, 119, 119, 119, 119, 128, 128, 128, 128, 138, 138, 138, 138, 145, 145, 145, 145, 151, 151, 151, 151, 157, 157, 157, 157, 172, 172, 172, 172, 181, 181, 181, 181, 190, 190, 190, 190, 197, 197, 197, 197, 209, 209, 209, 209, 218, 218, 218, 218, 222, 222, 222, 222, 236, 236, 236, 236, 253, 253, 253, 253, 258, 258, 258, 258, 269, 269, 269, 269, 279, 279, 279, 279, 285, 285, 285, 285, 297, 297, 297, 297, 302, 302, 302, 302, 313, 313, 313, 313, 317, 317, 317, 317, 321, 321, 321, 321, 329, 329, 329, 329, 340, 340, 340, 340, 372, 372, 372, 372, 378, 378, 378, 378, 394, 394, 394, 394, 404, 404, 404, 404, 425, 425, 425, 425, 431, 431, 431, 431, 438, 438, 438, 438, 449, 449, 449, 449, 465, 465, 465, 465, 482, 482, 482, 482, 488, 488, 488, 488, 508, 508, 508, 508, 531, 531, 531, 531, 538, 538, 538, 538, 548, 548, 548, 548, 567, 567, 567, 567, 657, 657, 657, 657, 672, 672, 672, 672, 694, 694, 694, 694, 704, 704, 704, 704, 878, 878, 878, 878, 884, 884, 884, 884, 914, 914, 914, 914, 927, 927, 927, 927, 948, 948, 948, 948, 960, 960, 960, 960, 983, 983, 983, 983, 994, 994, 994, 994, 999, 999, 999, 999, 1025, 1025, 1025, 1025, 1044, 1044, 1044, 1044, 1053, 1053, 1053, 1053], "q = (1/2, 0, 1/2)": [99, 99, 99, 99, 100, 100, 100, 100, 116, 116, 116, 116, 120, 120, 120, 120, 138, 138, 138, 138, 145, 145, 145, 145, 155, 155, 155, 155, 162, 162, 162, 162, 168, 168, 168, 168, 175, 175, 175, 175, 193, 193, 193, 193, 202, 202, 202, 202, 214, 214, 214, 214, 217, 217, 217, 217, 227, 227, 227, 227, 232, 232, 232, 232, 246, 246, 246, 246, 260, 260, 260, 260, 267, 267, 267, 267, 279, 279, 279, 279, 287, 287, 287, 287, 295, 295, 295, 295, 306, 306, 306, 306, 315, 315, 315, 315, 316, 316, 316, 316, 321, 321, 321, 321, 330, 330, 330, 330, 342, 342, 342, 342, 371, 371, 371, 371, 384, 384, 384, 384, 390, 390, 390, 390, 403, 403, 403, 403, 423, 423, 423, 423, 431, 431, 431, 431, 439, 439, 439, 439, 444, 444, 444, 444, 475, 475, 475, 475, 481, 481, 481, 481, 493, 493, 493, 493, 498, 498, 498, 498, 531, 531, 531, 531, 541, 541, 541, 541, 549, 549, 549, 549, 557, 557, 557, 557, 667, 667, 667, 667, 668, 668, 668, 668, 696, 696, 696, 696, 699, 699, 699, 699, 879, 879, 879, 879, 884, 884, 884, 884, 915, 915, 915, 915, 924, 924, 924, 924, 949, 949, 949, 949, 958, 958, 958, 958, 983, 983, 983, 983, 995, 995, 995, 995, 1008, 1008, 1008, 1008, 1016, 1016, 1016, 1016, 1048, 1048, 1048, 1048, 1049, 1049, 1049, 1049], "q = (1/2, 1/2, 1/2)": [99, 99, 99, 99, 100, 100, 100, 100, 117, 117, 117, 117, 118, 118, 118, 118, 140, 140, 140, 140, 145, 145, 145, 145, 152, 152, 152, 152, 162, 162, 162, 162, 169, 169, 169, 169, 176, 176, 176, 176, 196, 196, 196, 196, 197, 197, 197, 197, 216, 216, 216, 216, 217, 217, 217, 217, 228, 228, 228, 228, 230, 230, 230, 230, 248, 248, 248, 248, 258, 258, 258, 258, 269, 269, 269, 269, 278, 278, 278, 278, 287, 287, 287, 287, 297, 297, 297, 297, 308, 308, 308, 308, 310, 310, 310, 310, 319, 319, 319, 319, 320, 320, 320, 320, 332, 332, 332, 332, 341, 341, 341, 341, 371, 371, 371, 371, 382, 382, 382, 382, 393, 393, 393, 393, 401, 401, 401, 401, 427, 427, 427, 427, 427, 427, 427, 427, 439, 439, 439, 439, 443, 443, 443, 443, 477, 477, 477, 477, 479, 479, 479, 479, 493, 493, 493, 493, 498, 498, 498, 498, 533, 533, 533, 533, 538, 538, 538, 538, 551, 551, 551, 551, 557, 557, 557, 557, 667, 667, 667, 667, 668, 668, 668, 668, 697, 697, 697, 697, 698, 698, 698, 698, 881, 881, 881, 881, 882, 882, 882, 882, 916, 916, 916, 916, 923, 923, 923, 923, 949, 949, 949, 949, 958, 958, 958, 958, 987, 987, 987, 987, 990, 990, 990, 990, 1013, 1013, 1013, 1013, 1013, 1013, 1013, 1013, 1048, 1048, 1048, 1048, 1049, 1049, 1049, 1049]}, "dispersion_cm-1": {"(ζ, 0, 0)": {"ζ = 0": [0, 0, 0, 61, 63, 66, 71, 86, 86, 111, 111, 111, 113, 118, 122, 123, 124, 125, "…", 1058, 1059, 1100, 1108, 1110], "ζ = 1/4*": [59, 60, 81, 85, 89, 89, 96, 97, 106, 113, 114, 114, 118, 129, 129, "…", 1048, 1048, 1068, 1069, 1086], "ζ = 1/2": [95, 95, 102, 102, 104, 104, 105, 105, 120, 120, 122, 122, 122, 122, 130, 130, 136, 136, 141, 141, 143, 143, 145, 145, 150, 150, 152, 152, 154, 154, "…", 1029, 1029, 1042, 1042, 1046, 1046, 1051, 1051, 1055, 1055]}, "(0, ζ, 0)": {"ζ = 0": [0, 0, 0, 61, 63, 66, 71, 86, 86, 111, 111, 111, 113, 117, 121, 122, 124, 125, "…", 1059, 1083, 1095, 1108, 1112], "ζ = 1/4*": [17, 18, 32, 49, 52, 74, 80, 82, 85, 102, 111, 111, 112, 114, 116, 123, "…", 1059, 1086, 1094, 1109, 1111], "ζ = 1/2": [34, 34, 35, 35, 63, 63, 81, 81, 90, 90, 112, 112, 112, 112, 118, 118, 127, 127, 133, 133, 140, 140, 141, 141, 142, 142, 145, 145, 149, 149, "…", 1023, 1023, 1034, 1034, 1059, 1059, 1092, 1092, 1110, 1110]}, "(0, 0, ζ)": {"ζ = 0": [0, 0, 0, 61, 63, 66, 71, 86, 86, 111, 111, 111, 113, 117, 121, 122, 123, 125, 126, "…", 1059, 1095, 1101, 1108, 1110], "ζ = 1/4*": [35, 38, 55, 70, 72, 73, 80, 85, 90, 96, 107, 110, 112, 118, 121, "…", 1053, 1100, 1105, 1106, 1111], "ζ = 1/2": [64, 64, 69, 69, 81, 81, 91, 91, 95, 95, 105, 105, 113, 113, 116, 116, 121, 121, 131, 131, 132, 132, 134, 134, 140, 140, 148, 148, 149, 149, "…", 1017, 1017, 1038, 1038, 1043, 1043, 1105, 1105, 1110, 1110]}}, "density_of_states": {"bin_width_cm-1": 100, "percent_of_modes": [3, 18, 17, 14, 13, 9, 4, 3, 4, 10, 6, 0]}, "mean_frequency_cm-1": 465, "mean_frequency_by_element_cm-1": {"Co": 204, "Si": 583, "O": 512}, "debye_temperature_of_the_mean_frequency_K": 892, "widest_gap_cm-1": 110, "branch_groups": [{"branches": 176, "range_cm-1": [0, 582], "kinetic_energy_percent": {"O": 58, "Co": 27, "Si": 15}}, {"branches": 16, "range_cm-1": [622, 753], "kinetic_energy_percent": {"Si": 50, "O": 49}}, {"branches": 48, "range_cm-1": [863, 1112], "kinetic_energy_percent": {"O": 70, "Si": 30}}], "zero_point_energy_meV_per_atom": 86.5, "vibrational_free_energy_meV_per_atom": {"50 K": 86, "100 K": 85, "200 K": 79, "298 K": 66, "600 K": -6, "1000 K": -154}, "vibrational_entropy_J_per_K_mol_atoms": {"50 K": 0.7, "100 K": 3.3, "200 K": 9.7, "298 K": 15.6, "600 K": 29.3, "1000 K": 41.1}, "isochoric_heat_capacity_J_per_K_mol_atoms": {"50 K": 1.8, "100 K": 6.1, "200 K": 12.8, "298 K": 16.7, "600 K": 21.9, "1000 K": 23.7}, "isochoric_specific_heat_at_298_K_J_per_g_K": 0.62, "mean_on_site_force_constant_N_per_m": {"Co": 181, "Si": 716, "O": 323}, "rms_displacement_along_one_axis_at_298_K_Å": {"Co": 0.076, "Si": 0.063, "O": 0.08}, "rms_displacement_along_one_axis_at_0_K_Å": {"Co": 0.042, "Si": 0.04, "O": 0.054}, "rms_displacement_by_axis_at_298_K_Å": {"Co": {"a": 0.072, "b": 0.081, "c": 0.075}, "Si": {"a": 0.061, "b": 0.062, "c": 0.068}, "O": {"a": 0.077, "b": 0.078, "c": 0.085}}}, "structure": {"cell": {"a": 5.207, "b": 18.344, "c": 8.915}, "sites": [["Co", "8c", 0.13, 0.1238, 0.1546], ["Co", "8c", 0.1393, 0.1233, 0.5122], ["Si", "8c", 0.0513, 0.728, 0.6596], ["Si", "8c", 0.2063, 0.0273, 0.8357], ["O", "8c", 0.0368, 0.684, 0.1619], ["O", "8c", 0.0555, 0.6909, 0.4971], ["O", "8c", 0.0955, 0.5525, 0.6981], ["O", "8c", 0.1758, 0.1965, 0.7304], ["O", "8c", 0.1902, 0.5679, 0.9827], ["O", "8c", 0.2071, 0.5613, 0.3401]], "relaxed_in": "r²SCAN+U (U = 2.3 eV on Co)", "starting_structure": "a measured one from the Crystallography Open Database"}, "ground_state": {"method": "r²SCAN+U", "program": "dft", "energy_above_hull_meV_per_atom": 6, "magnetic_order": "antiferromagnetic"}, "notes_on_the_results": {"notes": ["The zone's boundary is listed only where a wave doubles the cell. The softest mode there has 44% of its kinetic energy on Co, 36% on O and 21% on Si, and moves the atoms mostly along c.", "The forces are those of its calculated antiferromagnetic order at 0 K."]}, "run_times": {"this_property": ["r²SCAN+U single point, 271 runs (spin-polarised): from 82 s (80 atoms, 32 k-points) to 26 min (160 atoms, 16 k-points) on 16 vCPUs, summing to 48 h.", "PBEsol+U single point, 3 runs (80 atoms, spin-polarised): from 41 s (12 k-points) to 2.3 min (48 k-points) on 16 vCPUs (AMD EPYC), summing to 3.7 min.", "PBEsol+U search for the lowest filling of the orbitals (80 atoms, 6 k-points, spin-polarised, light settings): 7.0 min on 16 vCPUs (AMD EPYC).", "PBEsol+U relaxation (80 atoms, 12 k-points, spin-polarised, 6 steps): 75 s on 16 vCPUs (AMD EPYC).", "PBEsol+U single point with band energies, 2 runs (80 atoms, 48 k-points, spin-polarised): 92 s (bands at 15 k-points) and 2.0 min (bands at 22 k-points) on 16 vCPUs (AMD EPYC).", "PBEsol+U DFPT permittivity and Born charges with their ground state (80 atoms, 24 k-points, 64-point k-mesh for the field's response in a reduced basis, spin-polarised): 43 min on 32 vCPUs (Intel Xeon).", "phonopy, phonon spectrum and thermal properties from given force constants (80 atoms): 27 s on 4 vCPUs (AMD EPYC).", "phonopy, phonon density of states from given force constants (80 atoms): 9 s on 4 vCPUs (AMD EPYC).", "phonopy, phonon dispersion from given force constants (80 atoms): 4 s on 4 vCPUs (AMD EPYC).", "Together these used 789 vCPU-hours."]}}